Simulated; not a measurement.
{"formula": "BaZn2(AsO4)2", "space_group": "P2_1/c", "property": "point defect", "of": {"defect": "O vacancy", "site": ["O", "4e", 0.4383, 0.6381, 0.6206]}, "method": {"name": "r²SCAN supercell at one k-point, searched from several starting structures in PBEsol, corrected for its size, and set against HSE06's band edges", "program": "VASP 6.6.1, with our DFT code for the band edges and the permittivity, and pydefect 0.10.1 for the correction", "known_error": "Seven anion vacancies' levels were 0.6 eV from measured ones on average; formation energies were 0.5 eV off for Schottky and Frenkel pairs, nearly all in halides, and a like calculation of neutral oxygen vacancies was 0.8 eV off."}, "notes": ["The remaining notes are on the crystal's structure and ground state.", "The gap in r²SCAN is typically 20 to 30% too narrow, by our tests."], "caution": "Some of these results are doubtful; see the notes after them.", "structure": {"cell": {"a": 8.831, "b": 10.027, "c": 9.405, "beta": 91.41}, "sites": [["Ba", "4e", 0.2491, 0.0855, 0.1097], ["Zn", "4e", 0.0804, 0.6857, 0.0568], ["Zn", "4e", 0.4291, 0.0758, 0.7194], ["As", "4e", 0.0598, 0.0861, 0.7431], ["As", "4e", 0.4476, 0.7007, 0.067], ["O", "4e", 0.0093, 0.0638, 0.3076], ["O", "4e", 0.06, 0.1958, 0.6081], ["O", "4e", 0.0547, 0.6308, 0.6226], ["O", "4e", 0.2364, 0.08, 0.8174], ["O", "4e", 0.282, 0.6424, 0.0018], ["O", "4e", 0.4195, 0.1942, 0.5594], ["O", "4e", 0.4383, 0.6381, 0.6206], ["O", "4e", 0.4903, 0.1032, 0.2959]], "relaxed_in": "r²SCAN", "starting_structure": "a measured one from the Crystallography Open Database"}, "values": {"host_band_gap_eV": 5.2, "stable_charges": [2, 0], "further_charges_may_be_stable": true, "transition_levels": [{"charges": "+2/0", "above_valence_band_eV": 2.0, "below_conduction_band_eV": 3.2}], "formation_energy_with_fermi_level_at_valence_band_top_eV": {"+2": -2.92, "+1": -0.85, "0": 1.08}, "formation_energy_with_fermi_level_in_mid_gap_eV": 1.08, "growth_for_these_energies": {"favours_the_defect": "most", "chemical_potentials_from_elements_at_0_K_eV": {"O": -1.87}, "in_equilibrium_with": ["solid Ba₃(AsO₄)₂ from the Materials Project", "solid Zn₃As₂O₆ from the Materials Project"]}, "opposite_growth": {"chemical_potentials_from_elements_at_0_K_eV": {"O": -1.1}, "in_equilibrium_with": ["O₂ gas at 1000 K and 1 bar"], "adds_to_formation_energy_eV": 0.77}}, "ground_state": {"method": "r²SCAN", "program": "our DFT code", "energy_above_hull_meV_per_atom": 0, "magnetic_order": "none"}, "notes_on_the_results": {"notes": ["Charges from +2 to 0 were calculated, in a supercell of 104 atoms whose images lie 12.7 Å apart. There, at one mean-value k-point, away from Γ, VASP relaxed ten defect structures with PBEsol, and then, with r²SCAN, the best at each charge that the defect held. A relaxation stops, often at its first step in the second functional, once it is predicted to gain under 4 meV more in the first or 8 meV in the second, and that gain is counted. One that runs out of steps may have up to 50 meV left. The size correction (after Kumagai and Oba) uses a static permittivity of 7.2 to 7.5 by axis. Of three sites it is on the one that is lowest at a charge of +2, by 0.34 and 0.92 eV in PBEsol. Its other charges were started only there, and on another site its levels may differ. Of the eight sites that O has, only three were calculated.", "Aligned by the mean electrostatic potential, HSE06's valence-band top lies 0.90 eV below r²SCAN's, and its conduction-band bottom 0.44 eV above r²SCAN's, whose gap is 3.86 eV with the supercell's settings. Unless it is said below, a deep level stays put while those edges move, so its depth changes by that edge's shift.", "The level (+2/0) takes more than one electron at once, but there the charge +1 lies 0.07 eV higher, so near that a negative U isn't shown.", "At a charge of +2, one As atom nearby moves 1.2 Å away from the site, and then has 4 O at 1.65 to 1.89 Å. At a charge of 0, its nearest As (at first 1.70 Å away) moves about 0.3 Å inwards, and its nearest Zn (at first 1.98 Å away) moves about 0.15 Å inwards.", "At a charge of +2 the defect can capture an electron from the conduction-band bottom, which frees 3.13 eV. Its luminescence isn't settled, since with the atoms held the charge of +1 didn't stay on the defect, so these numbers are only for information. The atoms then move, by 13.8 amu^½ Å in mass-weighted distance, and give 2.53 eV to phonons, so the emission peaks at 0.59 eV. Of that relaxation, 0.29 eV is the correction for the cell's size, mostly for the ions' polarisation beyond it. The motion and its forces are only those within the cell. By the forces that set off that motion, the phonons' mean energy is 14 meV, and so the Huang–Rhys factor is 180. That makes the band 0.44 eV wide at half its height in the cold, and 0.86 eV at 300 K. The two states' parabolas cross 0.03 eV up, which is the classical barrier to capture without light. Any error in HSE06's gap passes into these energies. This capture is at the level (+2/+1), 2.07 eV above the valence-band top and 3.13 eV below the conduction-band bottom. That isn't among the levels above, since the state at a charge of +1 misses being stable by 0.07 eV where it comes nearest. In that state, with one unpaired electron and 89% of the atoms' spin on one As and three O, its nearest As (at first 1.70 Å away) moves about 0.05 Å outwards, and its nearest Zn (at first 1.98 Å away) moves about 0.75 Å outwards.", "No run was made at a negative charge, since the search stops where PBEsol shows no level of the defect's own for more electrons, so such a state isn't ruled out.", "O₂ is taken as no richer than at 1000 K and 1 bar, and all else is at 0 K. With the Fermi level less than 1.46 eV above the valence-band top its energy is below zero, so it would form until it had pushed the Fermi level back.", "Only the nearest neighbours are listed, so longer bonds may be left out. HSE06 often makes so wide a gap too narrow, by a few tenths of an eV or, in the widest, by over 2 eV, so levels may lie further from one edge or both than is given, and one just inside the true gap may be missed. The edges' error also passes into the formation energies of charged states, and of those with a shallow or localised carrier."]}, "run_times": {"this_property": ["Our DFT code, r²SCAN single point (52 atoms, 16 k-points): 13 s on 16 vCPUs (AMD EPYC).", "Our DFT code, HSE06 single point (52 atoms, 8 k-points): 4.2 min on 32 vCPUs (AMD EPYC).", "Our DFT code, r²SCAN single point with band energies (52 atoms, 24 k-points, bands at 4 k-points): 19 s on 16 vCPUs (AMD EPYC).", "Our DFT code, r²SCAN DFPT Γ-point phonons, permittivity and Born charges with their ground state (52 atoms, 16 k-points, further k-points of its own for the field's response): 4.8 min on 16 vCPUs (AMD EPYC).", "pydefect, finite-size charge corrections, 10 runs: 1 to 3 s each on 4 vCPUs, summing to 23 s.", "Its runs, timed or not, include those on the perfect crystal, and any on an element, but not those behind its hull of competing phases."]}}